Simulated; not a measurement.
{"formula": "K3H2At3", "space_group": "P-1", "property": "refractive index and optical absorption", "method": {"name": "r²SCAN+rVV10 by independent particles, moved to HSE06's gap, without excitons, local fields, phonons or spin–orbit coupling", "program": "dft", "known_error": "In our tests on 54 crystals with direct gaps over 1.2 eV, it missed the refractive index measured below the gap by 3% on average, while Abbe numbers were about a quarter too high, and absorption near the edge was often only half the measured."}, "notes": ["The onsets rest on HSE06's gap, which is too narrow in such halides, and leave out excitons, which lower a real edge and so take back part of that error. In our tests on five, that gap lay from 1.5 eV under the measured edge of absorption to 0.3 above it.", "The remaining notes are on the crystal's structure and ground state.", "The crystal's structure is within 0.1 Å of space group C2/m.", "Nearly all the compounds of At from which the hull is built are copies of like elements' compounds, so a missing competing phase is likelier than usual.", "Spin–orbit coupling, left out unless a result names it, is strong in At. In our r²SCAN tests it raised four astatides' formation energies by 0.2 eV per At atom, lowered KAtF₄'s by as much, and narrowed the astatides' gaps by up to 0.9 eV.", "The gap in r²SCAN+rVV10 is typically 20 to 30% too narrow, by our tests.", "With spin–orbit coupling a gap in r²SCAN+rVV10 is usually too narrow, so it needn't be nearer the real one than the gap without."], "caution": "Some of these results are doubtful; see the notes after them.", "structure": {"cell": {"a": 5.056, "b": 5.06, "c": 12.381, "alpha": 82.04, "beta": 82.53, "gamma": 89.51}, "sites": [["K", "1a", 0, 0, 0], ["K", "2i", 0.4045, 0.3981, 0.2919], ["H", "2i", 0.4497, 0.4509, 0.5164], ["At", "1e", 0.5, 0.5, 0], ["At", "2i", 0.0918, 0.0983, 0.7016]], "relaxed_in": "r²SCAN+rVV10", "starting_structure": "a guess, made by putting other elements into another crystal's structure, with its cell estimated from like compounds, by learned potentials and a fit to DFT's volumes"}, "values": {"refractive_index_at_long_wavelengths": 1.76, "electronic_permittivity": 3.1, "refractive_index_at_589_nm": 1.81, "refractive_index_at_589_nm_by_polarisation": {"at 18° from c": 1.8, "at 43° from b": 1.81, "at 51° from a": 1.83}, "birefringence_at_long_wavelengths": 0.033, "birefringence_at_589_nm": 0.036, "abbe_number": 20, "onset_of_direct_absorption_at_1_per_μm_eV": 4.32, "onset_above_band_gap_eV": 0.04, "onset_of_direct_absorption_at_10_per_μm_eV": 4.69, "direct_absorption_at_589_nm_per_μm": 0, "efficiency_of_an_ideal_solar_cell_0.5_μm_thick_by_direct_absorption_percent": 0.0}, "ground_state": {"method": "r²SCAN+rVV10", "program": "dft", "energy_above_hull_meV_per_atom": 36, "magnetic_order": "none"}, "notes_on_the_results": {"notes": ["Every transition is moved up by 0.40 eV, which makes the least direct gap 4.31 eV, as in HSE06. The band gap in HSE06 is 4.28 eV, and without phonons nothing is absorbed between the two.", "The transition across r²SCAN+rVV10's least direct gap, at Γ, is allowed: its Kane energy 2|p|²/m is 5.80 eV, as a mean over polarisations. That is summed over the 2 transitions within about 0.03 eV of the lowest. Another strong transition lies only 0.14 eV higher, and isn't counted.", "The polarisations' onsets lie close together: their spread, from where one reaches 1 per μm to where all do, is 0.07 eV.", "Up to 11 eV, the mean ε₂, smoothed by 0.1 eV, has peaks of 5.0 at 6.4 eV and 4.2 at 8.3 eV.", "Spin–orbit coupling, which is left out, narrows the least direct gap by 0.91 eV, and may move the onsets by as much."]}, "run_times": {"this_property": ["HSE06 single point with band energies (8 atoms, 18 k-points, bands at 6 k-points): 26 s on 16 vCPUs (Intel Xeon).", "r²SCAN+rVV10 single point with independent-particle optics, 2 runs (8 atoms, 60 k-points): 48 s (1 k-point for the optics, 25 empty bands) and 15 min (53 empty bands, k·p interpolation between the k-points) on 4 vCPUs (Intel Xeon).", "Together these used 70 vCPU-minutes."]}}